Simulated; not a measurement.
{"material": "amorphous Al₀.₇Sc₀.₃O₁.₅ on GaN", "family": "amorphous insulators on GaN and silicon carbide", "design": {"channel": "GaN", "host": "Al", "guest": "Sc", "share": 0.3, "nitrogen": 0}, "what": "one cell of amorphous Al₀.₇Sc₀.₃O₁.₅", "formula": "Al32Sc14O69", "method": "Quenched from the melt with the learned potential PET-MAD, which also gave the vibrations, and relaxed with its cell in r²SCAN (our DFT code). The gap with vibrations is from one snapshot, so its difference from the gap at rest is noisy. A gap is at Γ. It passes over one filled level for every 20 anions, and up to as many empty ones that are spread over fewer than ten atoms. Our DFT code is version 0.2.0, and VASP is version 6.6.1, in our patched build r10. PET-MAD gives forces in two ways, as the gradient of its energy and by a quicker direct prediction, which needn't agree with it. This cell was quenched with the gradient, and the glasses in the method's own check against measurements with the direct forces. The optical permittivity is from r²SCAN in VASP.", "check_against_measurements": {"summary": "Barriers for holes were compared with 18 photoemission values from three groups, mostly of simple oxides on GaN. A change of insulator within one group's values was 0.63 eV off, against 1.03 eV for predicting no change, but among the metal oxides alone it was hardly better than predicting no change. Barriers for electrons failed the same check (1.6 eV off, no better than no change), and oxynitrides, the interface's own dipole and the other properties are unchecked.", "properties": {"barrier for holes": {"bar": "missed, with an error in a change of 0.63 eV, where 0.5 was allowed and predicting no change gives 1.03", "least_change_taken_as_resolved": "0.65 eV"}}, "failed": {"barrier for electrons": "an error in a change of 1.63 eV, against a bar of 0.50 and 1.60 for predicting no change"}}, "known_limit": "Against 12 measured cases on GaN and SiC, ten of this method's conduction edges were within about 0.8 eV, as often high as low. MgO's was about 3 eV too low, and that of an oxide of Al and Ti 1.5 eV too high. So a change in the barrier for electrons between insulators was no better than predicting none.", "caveats": ["By our own rule, a cell is partly crystallised if its cations' strongest Bragg peak is over half a perfect crystal's. Glassy ones have 0.15 to 0.4 of it, and some lie between.", "The hybrid's gaps of these glasses can miss those of real films by about 2 eV either way. Silica's is 9.9 eV against a measured 8.9 (Afanas'ev and Stesmans, 2000), and MgO's barriers on GaN are 2.3 eV for holes and 0.1 for electrons, against a measured 1.2 and 2.8 (Supardan and colleagues, 2019)."], "quench_ps": 13.8, "partly_crystallised": false, "density_g_cm3": 3.317, "optical_permittivity_zz": 3.248, "gap_ev": {"r2scan": 4.234, "hse06": 5.316, "dielectric_dependent_pbe0": 6.621, "dielectric_dependent_pbe0_with_vibrations": 6.268}, "cations": {"Al": {"anions_around": 4.562, "median_bond_angstrom": 1.805}, "Sc": {"anions_around": 5.929, "median_bond_angstrom": 2.128}}, "largest_force_left_ev_angstrom": 0.205, "structure_from_learned_potential": {"lattice_angstrom": [[10.963, 0.0, 0.0], [0.0, 10.963, 0.0], [0.0, 0.0, 10.963]], "sites_fractional": [["Sc", 0.8697, 0.1472, 0.0699], ["Al", 0.6279, 0.1201, 0.4902], ["Al", 0.7847, 0.3437, 0.569], ["Al", 0.945, 0.7672, 0.4937], ["Al", 0.6015, 0.8892, 0.6419], ["O", 0.3502, 0.3296, 0.4325], ["O", 0.841, 0.9848, 0.7533], ["O", 0.1988, 0.8519, 0.9898], ["Al", 0.7972, 0.6825, 0.2573], ["Sc", 0.623, 0.7417, 0.8627], ["O", 0.3491, 0.6941, 0.8492], ["O", 0.8842, 0.9213, 0.4771], ["Al", 0.3303, 0.8904, 0.0731], ["O", 0.0161, 0.8609, 0.8103], ["O", 0.3726, 0.234, 0.849], ["O", 0.412, 0.495, 0.2157], ["O", 0.4005, 0.0153, 0.9975], ["O", 0.5136, 0.3271, 0.0354], ["O", 0.179, 0.4353, 0.6267], ["Al", 0.179, 0.8098, 0.3272], ["O", 0.831, 0.6781, 0.4141], ["Al", 0.8689, 0.8095, 0.7532], ["Al", 0.4084, 0.6314, 0.9808], ["Al", 0.5262, 0.2757, 0.8816], ["O", 0.4446, 0.7071, 0.3003], ["O", 0.9605, 0.7782, 0.0742], ["Sc", 0.6813, 0.648, 0.5585], ["O", 0.6878, 0.2709, 0.4628], ["O", 0.6449, 0.8244, 0.037], ["Al", 0.3814, 0.3904, 0.0966], ["O", 0.5525, 0.8047, 0.5182], ["Al", 0.5427, 0.5478, 0.3091], ["Al", 0.9931, 0.3296, 0.4038], ["O", 0.2777, 0.2012, 0.6404], ["O", 0.3109, 0.5073, 0.0043], ["O", 0.4225, 0.1755, 0.2417], ["O", 0.2978, 0.5803, 0.4248], ["Sc", 0.9253, 0.0728, 0.595], ["O", 0.1416, 0.372, 0.3632], ["Sc", 0.5292, 0.1034, 0.1183], ["O", 0.3268, 0.7201, 0.6104], ["Al", 0.806, 0.8438, 0.0491], ["O", 0.5568, 0.6156, 0.7144], ["Al", 0.4092, 0.2334, 0.545], ["Al", 0.1805, 0.0742, 0.6568], ["O", 0.1846, 0.6877, 0.2273], ["O", 0.0033, 0.2751, 0.0836], ["O", 0.9299, 0.6965, 0.6426], ["O", 0.8302, 0.1899, 0.8851], ["Al", 0.2381, 0.4427, 0.4756], ["Al", 0.0658, 0.0552, 0.3684], ["O", 0.047, 0.1041, 0.7365], ["O", 0.3104, 0.857, 0.4264], ["O", 0.2514, 0.9256, 0.2052], ["O", 0.4155, 0.7549, 0.0785], ["O", 0.5234, 0.8854, 0.7832], ["Al", 0.5473, 0.7889, 0.1733], ["Sc", 0.7264, 0.2673, 0.2871], ["O", 0.8106, 0.7398, 0.8953], ["O", 0.9038, 0.458, 0.8073], ["O", 0.2564, 0.302, 0.1383], ["O", 0.1061, 0.7597, 0.4824], ["O", 0.8693, 0.9789, 0.9946], ["O", 0.0513, 0.5026, 0.0547], ["O", 0.8026, 0.3871, 0.0283], ["Sc", 0.1511, 0.2289, 0.0027], ["O", 0.8099, 0.2124, 0.6584], ["O", 0.6494, 0.0417, 0.6293], ["Al", 0.4227, 0.7148, 0.4661], ["Al", 0.2225, 0.8489, 0.5624], ["Al", 0.9721, 0.0161, 0.8596], ["O", 0.1672, 0.3566, 0.865], ["O", 0.0521, 0.9027, 0.3034], ["O", 0.0757, 0.0667, 0.9825], ["O", 0.1219, 0.9975, 0.5281], ["O", 0.9312, 0.4072, 0.5326], ["O", 0.9823, 0.1741, 0.4499], ["Al", 0.7323, 0.1124, 0.7679], ["Al", 0.2739, 0.2614, 0.2981], ["Al", 0.3125, 0.613, 0.2685], ["Sc", 0.0655, 0.9222, 0.1127], ["O", 0.6397, 0.653, 0.2194], ["O", 0.7931, 0.8434, 0.2239], ["O", 0.8921, 0.3559, 0.2794], ["Sc", 0.665, 0.4902, 0.0867], ["O", 0.9318, 0.0675, 0.2367], ["O", 0.1016, 0.6156, 0.8469], ["O", 0.5036, 0.9425, 0.2125], ["O", 0.2076, 0.1217, 0.3343], ["O", 0.5384, 0.5775, 0.4657], ["O", 0.6352, 0.4228, 0.2545], ["O", 0.5916, 0.1277, 0.859], ["Al", 0.8047, 0.3497, 0.8701], ["Al", 0.395, 0.6229, 0.7159], ["Al", 0.5663, 0.4418, 0.6954], ["Sc", 0.9477, 0.6328, 0.9763], ["O", 0.5624, 0.5925, 0.969], ["O", 0.2579, 0.9386, 0.7086], ["O", 0.644, 0.3757, 0.8301], ["O", 0.6998, 0.1648, 0.1369], ["O", 0.7073, 0.473, 0.6155], ["O", 0.8455, 0.5738, 0.1448], ["O", 0.3924, 0.4615, 0.7358], ["Al", 0.2787, 0.3392, 0.7449], ["Al", 0.9336, 0.4177, 0.1305], ["O", 0.7085, 0.0646, 0.3653], ["O", 0.7195, 0.7886, 0.6869], ["Al", 0.829, 0.9687, 0.3234], ["Sc", 0.4294, 0.0374, 0.8252], ["Al", 0.1618, 0.4974, 0.941], ["Sc", 0.1836, 0.7903, 0.83], ["Sc", 0.3734, 0.0142, 0.3283], ["Sc", 0.0069, 0.5163, 0.6772], ["O", 0.4664, 0.1002, 0.4778], ["O", 0.5195, 0.2942, 0.6397]]}, "structure_after_r2scan": {"lattice_angstrom": [[11.0, -0.063, -0.164], [-0.063, 10.686, -0.047], [-0.164, -0.047, 11.062]], "sites_fractional": [["Sc", 0.889, 0.1383, 0.0876], ["Al", 0.6046, 0.1288, 0.4967], ["Al", 0.7748, 0.3422, 0.5718], ["Al", 0.9474, 0.7653, 0.4995], ["Al", 0.6138, 0.8887, 0.6405], ["O", 0.3119, 0.3659, 0.4342], ["O", 0.8343, 0.9803, 0.746], ["O", 0.2132, 0.858, 0.9774], ["Al", 0.7976, 0.6749, 0.2629], ["Sc", 0.6223, 0.725, 0.8509], ["O", 0.3446, 0.6899, 0.8328], ["O", 0.8897, 0.9204, 0.4756], ["Al", 0.34, 0.8939, 0.0793], ["O", 0.0101, 0.8633, 0.823], ["O", 0.4009, 0.2103, 0.849], ["O", 0.4114, 0.4964, 0.2161], ["O", 0.4274, 0.9834, 0.9736], ["O", 0.5262, 0.3382, 0.0401], ["O", 0.1594, 0.5093, 0.6005], ["Al", 0.1869, 0.7809, 0.34], ["O", 0.8317, 0.671, 0.4196], ["Al", 0.8682, 0.8072, 0.76], ["Al", 0.4048, 0.6216, 0.9645], ["Al", 0.5439, 0.26, 0.9052], ["O", 0.4484, 0.7107, 0.2933], ["O", 0.9651, 0.7713, 0.0712], ["Sc", 0.6773, 0.6414, 0.5533], ["O", 0.6828, 0.2707, 0.4608], ["O", 0.6464, 0.8332, 0.0457], ["Al", 0.4452, 0.3371, 0.1771], ["O", 0.5698, 0.8162, 0.5075], ["Al", 0.5334, 0.5528, 0.3066], ["Al", 0.9618, 0.3287, 0.4053], ["O", 0.2653, 0.2197, 0.6496], ["O", 0.2829, 0.5542, 0.0375], ["O", 0.4918, 0.1941, 0.2442], ["O", 0.2321, 0.6143, 0.3431], ["Sc", 0.9262, 0.0751, 0.5982], ["O", 0.0981, 0.3978, 0.3575], ["Sc", 0.5939, 0.0184, 0.0587], ["O", 0.3378, 0.715, 0.583], ["Al", 0.8142, 0.8357, 0.0523], ["O", 0.5469, 0.6086, 0.7071], ["Al", 0.3817, 0.2583, 0.5375], ["Al", 0.1791, 0.079, 0.6626], ["O", 0.2343, 0.7779, 0.1864], ["O", 0.0284, 0.2666, 0.1226], ["O", 0.9363, 0.7014, 0.6484], ["O", 0.8511, 0.1825, 0.8833], ["Al", 0.2025, 0.4957, 0.4516], ["Al", 0.0665, 0.0518, 0.3728], ["O", 0.0469, 0.1001, 0.7412], ["O", 0.3163, 0.8683, 0.4179], ["O", 0.2604, 0.0307, 0.1402], ["O", 0.4221, 0.7406, 0.0721], ["O", 0.5334, 0.8697, 0.7735], ["Al", 0.5457, 0.7798, 0.1737], ["Sc", 0.6858, 0.2398, 0.2809], ["O", 0.8045, 0.733, 0.8988], ["O", 0.8996, 0.4657, 0.8217], ["O", 0.2833, 0.2997, 0.1701], ["O", 0.1079, 0.761, 0.4879], ["O", 0.8451, 0.9778, 0.9888], ["O", 0.043, 0.4934, 0.0641], ["O", 0.8056, 0.3709, 0.0344], ["Sc", 0.1767, 0.1952, 0.05], ["O", 0.8065, 0.211, 0.6609], ["O", 0.6263, 0.0525, 0.6397], ["Al", 0.4354, 0.7417, 0.452], ["Al", 0.2322, 0.8593, 0.5555], ["Al", 0.9589, 0.0251, 0.8667], ["O", 0.1925, 0.3381, 0.8977], ["O", 0.0873, 0.9027, 0.3006], ["O", 0.0559, 0.0616, 0.9978], ["O", 0.1278, 0.0014, 0.5305], ["O", 0.9168, 0.4091, 0.536], ["O", 0.9815, 0.1747, 0.4574], ["Al", 0.7345, 0.1117, 0.7714], ["Al", 0.2167, 0.2974, 0.3114], ["Al", 0.3165, 0.6323, 0.1955], ["Sc", 0.0943, 0.9033, 0.114], ["O", 0.6409, 0.6468, 0.2183], ["O", 0.7976, 0.8375, 0.2279], ["O", 0.8629, 0.3381, 0.2779], ["Sc", 0.6625, 0.4816, 0.0868], ["O", 0.9298, 0.058, 0.256], ["O", 0.0967, 0.6031, 0.8576], ["O", 0.4842, 0.9342, 0.1943], ["O", 0.2018, 0.141, 0.3448], ["O", 0.5284, 0.5822, 0.4613], ["O", 0.612, 0.4132, 0.2502], ["O", 0.6115, 0.1093, 0.8802], ["Al", 0.8131, 0.3431, 0.876], ["Al", 0.3837, 0.6137, 0.7006], ["Al", 0.565, 0.4358, 0.7028], ["Sc", 0.9432, 0.6152, 0.9708], ["O", 0.5617, 0.5842, 0.9594], ["O", 0.2676, 0.9415, 0.7051], ["O", 0.6495, 0.3562, 0.829], ["O", 0.7139, 0.1327, 0.1356], ["O", 0.7046, 0.4731, 0.6266], ["O", 0.8437, 0.5653, 0.1531], ["O", 0.3851, 0.4541, 0.7522], ["Al", 0.3001, 0.3178, 0.7831], ["Al", 0.9314, 0.4066, 0.1449], ["O", 0.6902, 0.0527, 0.3798], ["O", 0.7231, 0.7765, 0.6843], ["Al", 0.8171, 0.9685, 0.3313], ["Sc", 0.4353, 0.019, 0.8089], ["Al", 0.1592, 0.4859, 0.961], ["Sc", 0.1752, 0.7826, 0.831], ["Sc", 0.3757, 0.0562, 0.2968], ["Sc", 0.0012, 0.5228, 0.6793], ["O", 0.4425, 0.1216, 0.4705], ["O", 0.5088, 0.3066, 0.62]]}, "run_times": ["r²SCAN and HSE06 on the channel's crystal in our DFT code (4 atoms): 11 s on 16 vCPUs (Intel Xeon).", "melt and quench of the insulator on the channel with PET-MAD, 10 runs (302 atoms): 669 to 1,725 s each on 16 vCPUs (AMD EPYC, Intel Xeon).", "r²SCAN relaxation of the stack in our DFT code, 10 runs (392 atoms): 335 to 822 s each on 16 vCPUs (AMD EPYC, Intel Xeon).", "melt, quench and vibrations of the glass with PET-MAD, on its energy's gradient, 6 runs (115 atoms): 3,943 to 4,009 s each on 4 vCPUs (AMD EPYC).", "r²SCAN relaxation of the glass in our DFT code, 6 runs (115 atoms): 74 to 357 s each on 16 vCPUs (AMD EPYC, Intel Xeon).", "levels of the glass in our DFT code, once with HSE06 and twice with dielectric-dependent PBE0, 6 runs (115 atoms): 177 to 557 s each on 16 vCPUs (AMD EPYC, Intel Xeon)."]}